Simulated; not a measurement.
{"series": "abstraction by a radical, as the crystal changes (reaction: H(g) + H* → H₂(g); face: (001)-2×1; cover of the other sites: H)", "what_changes": "the crystal", "about": "These values are gathered from the members' own records, and the series may have further members that aren't given here. A pair of members is compared in the methods that have both. The methods disagree on it if two put it in opposite orders, each by more than any stated margin, and it's otherwise too close to tell if one is within that margin. Signs are counted likewise. A percentage is null where the mean size is within the margin. Agreement between methods doesn't show that they're right.", "quantities": [{"quantity": "the largest rise on the whole way from the reactants to the products, any desorption included, in eV", "methods_and_checks": [{"for": ["3C-SiC, at a surface Si atom"], "about": "Plane-wave PAW DFT on slabs in the DFT code, with no zero-point terms. A learned potential proposed the structures, r²SCAN+rVV10 converged them, and any other method is a single point on those. This sort of step missed our check against measurements. Against 3 measured activation energies for an H atom to take hydrogen from silicon or diamond, with zero-point terms added and the lowest of our mechanisms for each, r²SCAN+rVV10 was off by 0.15 eV on average (131% of their mean size), and too low in each. Most of that error is diamond's, as silicon has almost no barrier. RPBE has no dispersion term, so can put a state that dispersion binds, as it does a large adsorbed molecule, far too high. The methods' agreement is therefore also counted without it."}, {"for": ["Ge, at a surface Ge atom", "Si, at a surface Si atom", "diamond, at a surface C atom"], "about": "Plane-wave PAW DFT on slabs in the DFT code, with no zero-point terms. A learned potential proposed the structures, r²SCAN+rVV10 converged them, and any other method is a single point on those. This sort of step missed our check against measurements. Against 3 measured activation energies for an H atom to take hydrogen from silicon or diamond, with zero-point terms added and the lowest of our mechanisms for each, r²SCAN+rVV10 was off by 0.15 eV on average (131% of their mean size), and too low in each. Most of that error is diamond's, as silicon has almost no barrier. RPBE has no dispersion term, so can put a state that dispersion binds, as it does a large adsorbed molecule, far too high. The methods' agreement is therefore also counted without it. A value “on a cluster” is a hybrid's on the slab, corrected to the named method on a cluster that is cut from it, and so isn't independent of that hybrid's."}], "members": [{"member": "3C-SiC, at a surface Si atom", "note": "No saddle was found.", "r²SCAN+rVV10": 0.0}, {"member": "Ge, at a surface Ge atom", "note": "No saddle was found.", "r²SCAN+rVV10": 0.0}, {"member": "Si, at a surface Si atom", "note": "No saddle was found.", "r²SCAN+rVV10": 0.0}, {"member": "diamond, at a surface C atom", "r²SCAN+rVV10": 0.16, "CCSD(T) on a cluster": 0.42, "HSE06-D3(BJ)": 0.25, "rev-vdW-DF2": 0.1, "RPBE": 0.2, "ωB97M-V": 0.39}]}, {"quantity": "the reaction energy, in eV", "methods_and_checks": [{"for": ["3C-SiC, at a surface Si atom"], "about": "Plane-wave PAW DFT on slabs in the DFT code, with no zero-point terms. A learned potential proposed the structures, r²SCAN+rVV10 converged them, and any other method is a single point on those. This sort of step missed our check against measurements. Against 3 measured activation energies for an H atom to take hydrogen from silicon or diamond, with zero-point terms added and the lowest of our mechanisms for each, r²SCAN+rVV10 was off by 0.15 eV on average (131% of their mean size), and too low in each. Most of that error is diamond's, as silicon has almost no barrier. RPBE has no dispersion term, so can put a state that dispersion binds, as it does a large adsorbed molecule, far too high. The methods' agreement is therefore also counted without it."}, {"for": ["Ge, at a surface Ge atom", "Si, at a surface Si atom", "diamond, at a surface C atom"], "about": "Plane-wave PAW DFT on slabs in the DFT code, with no zero-point terms. A learned potential proposed the structures, r²SCAN+rVV10 converged them, and any other method is a single point on those. This sort of step missed our check against measurements. Against 3 measured activation energies for an H atom to take hydrogen from silicon or diamond, with zero-point terms added and the lowest of our mechanisms for each, r²SCAN+rVV10 was off by 0.15 eV on average (131% of their mean size), and too low in each. Most of that error is diamond's, as silicon has almost no barrier. RPBE has no dispersion term, so can put a state that dispersion binds, as it does a large adsorbed molecule, far too high. The methods' agreement is therefore also counted without it. A value “on a cluster” is a hybrid's on the slab, corrected to the named method on a cluster that is cut from it, and so isn't independent of that hybrid's."}], "members": [{"member": "3C-SiC, at a surface Si atom", "r²SCAN+rVV10": -0.94, "HSE06-D3(BJ)": -0.75, "rev-vdW-DF2": -1.06, "RPBE": -1.04, "ωB97M-V": -0.74}, {"member": "Ge, at a surface Ge atom", "r²SCAN+rVV10": -1.49, "CCSD(T) on a cluster": -1.43, "HSE06-D3(BJ)": -1.4, "rev-vdW-DF2": -1.7, "RPBE": -1.62, "ωB97M-V on a cluster": -1.45}, {"member": "Si, at a surface Si atom", "r²SCAN+rVV10": -1.16, "CCSD(T) on a cluster": -1.04, "HSE06-D3(BJ)": -1.08, "rev-vdW-DF2": -1.28, "RPBE": -1.22, "ωB97M-V": -0.99}, {"member": "diamond, at a surface C atom", "r²SCAN+rVV10": -0.09, "CCSD(T) on a cluster": 0.1, "HSE06-D3(BJ)": 0.11, "rev-vdW-DF2": -0.12, "RPBE": -0.14, "ωB97M-V": 0.13}], "agreement": {"margin": 0.03, "all methods but RPBE and CCSD(T) on a cluster and ωB97M-V on a cluster": {"on_each_member's_sign": {"agree": 3, "disagree": 1}, "on_each_pair's_order": {"agree": 6, "disagree": 0}}, "all methods": {"on_each_member's_sign": {"agree": 3, "disagree": 1}, "on_each_pair's_order": {"agree": 6, "disagree": 0}}, "HSE06-D3(BJ) against r²SCAN+rVV10": {"on_each_member's_sign": {"agree": 3, "disagree": 1}, "on_each_pair's_order": {"agree": 6, "disagree": 0}, "mean_difference": 0.14, "mean_absolute_difference_as_percent_of_the_mean_size": 15.2, "mean_absolute_difference_in_changes_between_members_as_percent_of_their_mean_size": 10.4}, "rev-vdW-DF2 against r²SCAN+rVV10": {"on_each_member's_sign": {"agree": 4, "disagree": 0}, "on_each_pair's_order": {"agree": 6, "disagree": 0}, "mean_difference": -0.12, "mean_absolute_difference_as_percent_of_the_mean_size": 13.0, "mean_absolute_difference_in_changes_between_members_as_percent_of_their_mean_size": 12.2}, "ωB97M-V against r²SCAN+rVV10": {"on_each_member's_sign": {"agree": 2, "disagree": 1}, "on_each_pair's_order": {"agree": 3, "disagree": 0}, "mean_difference": 0.197, "mean_absolute_difference_as_percent_of_the_mean_size": 26.9, "mean_absolute_difference_in_changes_between_members_as_percent_of_their_mean_size": 4.7}, "RPBE against r²SCAN+rVV10": {"on_each_member's_sign": {"agree": 4, "disagree": 0}, "on_each_pair's_order": {"agree": 6, "disagree": 0}, "mean_difference": -0.085, "mean_absolute_difference_as_percent_of_the_mean_size": 9.2, "mean_absolute_difference_in_changes_between_members_as_percent_of_their_mean_size": 6.3}, "CCSD(T) on a cluster against r²SCAN+rVV10": {"on_each_member's_sign": {"agree": 2, "disagree": 1}, "on_each_pair's_order": {"agree": 3, "disagree": 0}, "mean_difference": 0.123, "mean_absolute_difference_as_percent_of_the_mean_size": 13.5, "mean_absolute_difference_in_changes_between_members_as_percent_of_their_mean_size": 9.3}}}]}